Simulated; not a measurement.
{"formula": "KW6O14(PO4)2", "space_group": "Pm", "property": "Bader charges", "method": {"name": "r²SCAN+U (U = 3 eV on W), with Bader's analysis of the density", "program": "our DFT code", "known_error": "In our tests on over 100 crystals, our DFT code's and VASP's mean charges of an element differed by 0.01 e in the median, and by about 0.3 e at most, in perchlorates, where our DFT code's match a calculation with all the electrons."}, "notes": ["Sites are numbered by element in the order of the structure's list, and are given only where an element's atoms differ by 0.05 e or more.", "A Bader charge is not an oxidation state: in a salt it's usually smaller, and in an alloy it also counts how the atoms share the space.", "Our own script averages the atoms' charges, and gives any maximum of the density on a bond between two like atoms of a non-metal or metalloid to those atoms.", "Electrons between the atoms, as in an electride, count as an atom's unless the density has a maximum there.", "The values leave out spin–orbit coupling.", "The remaining notes are on the crystal's structure and ground state.", "The magnetic orders were compared without spin–orbit coupling, which is strong on W, and can change which is lowest.", "r²SCAN+U can choose the wrong magnetic order, or give one to a crystal that really has none.", "A U can give moments to a compound with one d electron that really has none, as it does the metal SrVO₃, and VO₂, whose ions really pair."], "caution": "The crystal's structure or ground state is in some doubt; see the notes after the results.", "structure": {"cell": {"a": 6.689, "b": 5.377, "c": 11.937, "beta": 92.61}, "sites": [["K", "1a", -0.0062, 0, 0.0036], ["W", "1a", 0.1362, 0, 0.3099], ["W", "1a", 0.4878, 0, 0.8108], ["W", "1a", 0.8073, 0, 0.5579], ["W", "1b", 0.1438, 0.5, 0.6867], ["W", "1b", 0.4691, 0.5, 0.4382], ["W", "1b", 0.7862, 0.5, 0.1847], ["P", "1a", 0.4734, 0, 0.0939], ["P", "1b", 0.8045, 0.5, 0.9001], ["O", "1a", 0.2873, 0, 0.1639], ["O", "1a", 0.3913, 0, 0.9702], ["O", "1a", 0.6414, 0, 0.691], ["O", "1a", 0.9663, 0, 0.4278], ["O", "1b", 0.3073, 0.5, 0.5691], ["O", "1b", 0.6384, 0.5, 0.305], ["O", "1b", 0.8863, 0.5, 0.0241], ["O", "1b", 0.9921, 0.5, 0.8317], ["O", "2c", 0.2943, 0.2485, 0.3664], ["O", "2c", 0.3187, 0.2466, 0.767], ["O", "2c", 0.5978, 0.2338, 0.1149], ["O", "2c", 0.6396, 0.2477, 0.499], ["O", "2c", 0.6858, 0.2619, 0.8797], ["O", "2c", 0.958, 0.2512, 0.2257], ["O", "2c", 0.9793, 0.2494, 0.6297]], "relaxed_in": "r²SCAN+U (U = 3 eV on W)", "starting_structure": "a calculated one from the Materials Project"}, "values": {"mean_charges_e": {"K": 0.89, "W": 3.12, "P": 3.91, "O": -1.25}, "charges_of_unlike_sites_e": {"W1": 3.13, "W2": 3.2, "W3": 3.12, "W4": 3.12, "W5": 2.93, "W6": 3.21, "O1": -1.51, "O2": -1.48, "O3": -1.09, "O4": -1.11, "O5": -1.09, "O6": -1.07, "O7": -1.49, "O8": -1.5, "O9": -1.09, "O10": -1.1, "O11": -1.5, "O12": -1.1, "O13": -1.52, "O14": -1.13, "O15": -1.11}, "mean_basin_volumes_Å3": {"K": 18.8, "W": 9.2, "P": 2.7, "O": 15.0}}, "ground_state": {"method": "r²SCAN+U", "program": "our DFT code", "energy_above_hull_meV_per_atom": 0, "magnetic_order": "antiferromagnetic"}, "notes_on_the_results": {"notes": ["The basins leave out 5% of the cell, where the density is under 0.001 electrons per bohr³.", "The remaining notes are on the crystal's structure and ground state.", "The ground state's Fermi level lies about 1.1 eV above a gap of about 1.5 eV, with 6 electrons between them for every 62 atoms.", "The crystal comes out as a metal with its U, which suits insulators: a U favours moments, and an order of charges or orbitals that would open a gap can be missed."]}, "run_times": {"this_property": ["Our DFT code, r²SCAN+U single point with Bader charges (62 atoms, 108 k-points, spin-polarised): 18 min on 16 vCPUs (Intel Xeon)."]}}